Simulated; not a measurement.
{"formula": "Ti2AlN", "space_group": "P6_3/mmc", "property": "sound speeds, the Debye temperature, and rough estimates of the thermal conductivity", "method": {"name": "Christoffel's equation for sound, starting from the crystal as relaxed in LDA", "program": "dft", "run_in": "LDA", "by_quantity": ["Debye temperature, longitudinal speed of sound, transverse speed of sound: LDA, from the elastic constants"], "in_general": "The elastic constants, from strained cells in the ground state's own method, give the speeds and the Debye temperature. Cahill's model gives the conductivity of a glass, and Slack's formula a rough one for the crystal, with no scattering calculated and the anharmonicity guessed from Poisson's ratio. In our test on 51 measured crystals, with r²SCAN's elastic constants, Slack's was typically off by a factor of 2.6, either way. The ground state's own program gives the stresses. Our own scripts fit the elastic constants to them, and apply the published formulas."}, "values": {"longitudinal_sound_speed_of_a_polycrystal_in_km/s": 8.75, "shear_sound_speed_of_a_polycrystal_in_km/s": 5.34, "Debye_mean_of_the_sound_speeds_in_km/s": 5.89, "highest_sound_speed_in_any_direction_in_km/s": 8.88, "lowest_sound_speed_in_any_direction_in_km/s": 4.98, "acoustic_impedance_of_a_polycrystal_in_MRayl": 39.6, "Debye_temperature_from_the_elastic_constants_in_K": 755, "least_lattice_thermal_conductivity_at_300_K_by_Cahill's_model_in_W/(m_K)": 1.45, "lattice_thermal_conductivity_at_300_K_by_Slack's_formula_in_W/(m_K)": null}, "structure": {"cell": {"a": 2.941, "c": 13.411}, "sites": [["Ti", "4f", "1/3", "2/3", 0.5851], ["Al", "2c", "1/3", "2/3", 0.25], ["N", "2a", 0, 0, 0]], "relaxed_in": "LDA", "starting_structure": "a calculated one from the Materials Project"}, "notes_on_the_results": {"notes": ["Sound, from the elastic constants by the DFT code's LDA: in a polycrystal 8.75 km/s lengthwise and 5.34 in shear, from a bulk modulus of 174 GPa, a shear modulus of 129 GPa and a density of 4.52 g/cm³. Its acoustic impedance is 39.6 MRayl.", "The three waves' speeds in km/s are 8.71, 5.54 and 5.41 along a; 8.31, 5.54 and 5.54 along c. Over all directions they range from 4.98 to 8.88.", "Debye temperature: 755 K, from a mean speed of 5.89 km/s, which is over the single crystal's directions and weights the slowest waves most.", "Cahill's model gives 1.45 W/(m K) at 300 K for the conductivity that its lattice would have as a glass, which is roughly the least that it could have.", "In LDA it is a metal, whose electrons carry and scatter heat, so Slack's estimate is left out."]}, "run_times": {"this_calculation": ["LDA relaxation in a fixed cell for the elastic constants, 4 runs (8 atoms, 2,645 k-points): from 11 s (3 steps) to 50 s (5 steps) on 16 vCPUs, summing to 99 s."]}}